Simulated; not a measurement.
{"formula": "TiTaF", "space_group": "Cm", "property": "relaxed structure and formation energy", "method": {"name": "r²SCAN+rVV10", "program": "dft", "known_error": "On layered crystals in our tests, it missed measured formation enthalpies by 0.08 eV per atom and volumes by 1.9% on average; but in 131 F-rich crystals, r²SCAN+rVV10, mostly without a U, made every volume smaller than the measured one, by 6% on average. Its competing phases and elements may have used any of our builds. Put on one zero, their energies agreed within 0.13 meV per atom in nine of ten, but about one magnetic run in fifty ended in another state."}, "notes": ["The values with spin–orbit coupling rest on a further run, with no atom moved. All the others leave it out.", "The hull is built from a list of measured and predicted phases of these elements, in the same method. Most of those were relaxed by a learned potential and then loosely by DFT, which in a few left the potential's cell as it was.", "In our tests the cohesive energies of 22 transition metals missed by 0.4 eV per atom on average, and a compound carries its elements' errors in proportion.", "The states at the Fermi level are averaged over about 0.1 eV.", "A label such as Ti1 counts that element's sites, in the structure's order.", "Our list of phases has no other structure of this formula, so none was compared."], "structure": {"cell": {"a": 4.884, "b": 3.065, "c": 11.762, "beta": 93.14}, "sites": [["Ti", "2a", 0, 0, 0], ["Ti", "2a", 0.4201, 0, 0.4056], ["Ta", "2a", 0.0216, 0, 0.5997], ["Ta", "2a", 0.5489, 0, 0.8059], ["F", "2a", 0.3516, 0, 0.1047], ["F", "2a", 0.7442, 0, 0.301]], "relaxed_in": "r²SCAN+rVV10", "before_relaxation": {"source": "a calculated one from the Alexandria database", "space_group": "Cm", "cell": {"a": 4.928, "b": 3.111, "c": 12.358, "beta": 93.07}, "sites": [["Ti", "2a", 0, 0, 0], ["Ti", "2a", 0.4233, 0, 0.4354], ["Ta", "2a", 0.0181, 0, 0.6199], ["Ta", "2a", 0.5445, 0, 0.8155], ["F", "2a", 0.3508, 0, 0.1009], ["F", "2a", 0.747, 0, 0.3346]]}}, "values": {"formation_energy_eV_per_atom": -1.611, "energy_above_hull_meV_per_atom": 69, "cohesive_energy_eV_per_atom": 6.33, "band_gap_eV": 0.0, "states_at_fermi_level_per_eV_per_atom": 0.75, "unenhanced_sommerfeld_coefficient_mJ_per_K2_per_mol_of_atoms": 1.76, "density_g_per_cm3": 9.36, "volume_Å3_per_atom": 14.65, "magnetic_order": "none", "formation_energy_with_spin_orbit_eV_per_atom": -1.614, "band_gap_with_spin_orbit_eV": 0.0, "states_at_fermi_level_with_spin_orbit_per_eV_per_atom": 0.76, "dimensions_of_bonding": 2, "is_polar": true, "nearest_neighbours_Å": {"Ti–F": 2.06, "Ti–Ta": 2.77}, "neighbours": {"Ti1": "3 F (1 at 2.06 and 2 at 2.12 Å), 3 Ta (2 at 2.77 and 1 at 3.08 Å) and 6 Ti (4 at 2.88 and 2 at 3.06 Å)", "Ti2": "3 F (1 at 2.06 and 2 at 2.12 Å), 3 Ta (2 at 2.77 and 1 at 3.08 Å) and 6 Ti (4 at 2.88 and 2 at 3.06 Å)", "Ta1": "3 Ti (2 at 2.77 and 1 at 3.08 Å) and 10 Ta (8 at 2.87 to 3.06 and 2 at 3.44 Å)", "Ta2": "3 Ti (2 at 2.77 and 1 at 3.08 Å) and 10 Ta (8 at 2.87 to 3.06 and 2 at 3.44 Å)", "F1": "3 Ti (1 at 2.06 and 2 at 2.12 Å)", "F2": "3 Ti (1 at 2.06 and 2 at 2.12 Å)"}, "lowest_mixture_of_other_formulas": [{"formula": "TiF", "space_group": "R-3m", "share_of_atoms": 0.667, "formation_energy_eV_per_atom": -2.517, "structure_is_from": "Alexandria"}, {"formula": "Ta", "space_group": "P-42_1m", "share_of_atoms": 0.333, "formation_energy_eV_per_atom": -0.005, "lies_below_the_elements_reference": true, "structure_is_from": "the Materials Project"}], "energy_above_that_mixture_meV_per_atom": 69}, "notes_on_the_results": {"notes": ["DFT reaches this structure both by itself and after a learned potential has taken the relaxation's first steps. No distortion of lower symmetry was looked for, except any that an order of spins or orbitals brings, so the crystal may be unstable against one.", "Through its 3 F, each Ti shares corners with 6 Ti (Ti–F–Ti 87 to 93°). That count leaves out Ta.", "The strongest bonds, judged by their lengths, form layers, and the shortest contact between those is F–F at 2.84 Å.", "The formation energy is relative to ω-Ti (lower in r²SCAN+rVV10 than its usual form), bcc Ta and F₂ molecules.", "No lower state came from starting with parallel or opposed spins. The first, coarse run had moments, which died in the relaxation."]}, "run_times": {"relaxation_and_ground_state": ["The learned potential PET-MAD, first guess at the structure, which DFT may not use (6 atoms): 11 s on 4 vCPUs (AMD EPYC).", "r²SCAN+rVV10 single point, 4 runs (6 atoms): from 12 s to 20 s (both of those: 96 k-points, spin-polarised) on 4 vCPUs (AMD EPYC), summing to 60 s.", "r²SCAN+rVV10 single point, 16 runs (spin-polarised, light settings): from 7 s (6 atoms, 384 k-points) to 61 s (12 atoms, 192 k-points) on 16 vCPUs (AMD EPYC), summing to 3.8 min.", "r²SCAN+rVV10 relaxation, 6 runs (6 atoms): from 23 s (1,156 k-points, 6 steps) to 39 s (432 k-points, spin-polarised, 9 steps) on 16 vCPUs (AMD EPYC), summing to 3.3 min.", "r²SCAN+rVV10 single point with band energies (6 atoms, 512 k-points, bands at 644 k-points): 14 s on 16 vCPUs (AMD EPYC).", "r²SCAN+rVV10 single point with density of states (6 atoms, 200 k-points, 1,600-point k-mesh for the density of states): 12 s on 16 vCPUs (AMD EPYC).", "r²SCAN+rVV10+SOC single point with density of states (6 atoms, 200 k-points, 1,600-point k-mesh for the density of states): 29 s on 16 vCPUs (AMD EPYC).", "Together these used 2.2 vCPU-hours."]}}